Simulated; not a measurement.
{"formula": "CoTi2O2(PO4)2", "space_group": "P2_1/c", "property": "vacancy", "of": {"defect": "Co vacancy", "charge": 0}, "method": {"name": "r²SCAN+U (U = 2.3 eV on Co and 1.4 eV on Ti) supercell, relaxed in a fixed cell", "program": "dft", "known_error": ""}, "notes": ["It is in a ferromagnetic supercell of 90 atoms that repeats every 10.4 Å.", "With a U, the energy of elemental Co has a shift that is fitted to measured formation enthalpies.", "In the compound the chemical potential of Co is at most its element's, and wherever it is lower, the vacancy costs less by as much.", "Only the neutral defect was calculated, though in a crystal with a gap a charged one may cost less.", "The remaining notes are on the crystal's structure and ground state.", "In our tests on oxides, the gap in r²SCAN with a U missed measured ones by 0.5 eV on average, and was about as often too wide as too narrow.", "r²SCAN+U can choose the wrong magnetic order, or give one to a crystal that really has none."], "caution": "The crystal's structure or ground state is in some doubt; see the notes after the results.", "structure": {"cell": {"a": 7.364, "b": 7.393, "c": 7.298, "beta": 119.11}, "sites": [["Co", "2a", 0, 0, 0], ["Ti", "4e", 0.267, 0.2231, 0.791], ["P", "4e", 0.2463, 0.6239, 0.9963], ["O", "4e", 0.0574, 0.7495, 0.4081], ["O", "4e", 0.2235, 0.0027, 0.3182], ["O", "4e", 0.2327, 0.1629, 1.0039], ["O", "4e", 0.2576, 0.5111, 0.1775], ["O", "4e", 0.4411, 0.7401, 0.0746]], "relaxed_in": "r²SCAN+U (U = 2.3 eV on Co and 1.4 eV on Ti)", "starting_structure": "a calculated one from the Materials Project"}, "values": {"formation_energy_with_its_atom_put_in_its_element_eV": 4.52, "element_as": "Co's fitted energy", "change_of_net_moment_muB": -1.0}, "ground_state": {"method": "r²SCAN+U", "program": "dft", "energy_above_hull_meV_per_atom": 0, "magnetic_order": "ferromagnetic", "kind_of_order_is_decided_in_this_method": false}, "notes_on_the_results": {"notes": ["Relaxing moves the nearest atoms: 6 O by between 0.04 Å inwards and 0.20 Å outwards.", "The crystal's gap in r²SCAN+U is 3.12 eV, and the vacancy leaves 4.0 empty states in it, about 1.3 eV above the valence band (from 1.1 to 1.5 eV in this cell), and 1.0 empty states in it, about 1.9 eV above the valence band, and 1.0 empty states in it, about 2.3 eV above the valence band. Further empty levels lie down to about 0.1 eV under the conduction band.", "If Co's charge in the crystal is +2, as was assumed, its vacancy leaves two holes. A U can hold them on single atoms, so relaxations were started with them on chosen atoms, and with none chosen. In the lowest, they go mainly to 2 Co at 5.2 Å from the empty site. The moment within those atoms' spheres is 3.0 μB, against 2.6 in the crystal. Of the three starts, one ended in that state. The start on 1 Co at 5.2 Å and 1 Co at 7.3 Å ended with them partly on 1 Co at 5.2 Å and 1 Co at 7.3 Å, at about the same energy. The start with none chosen ended with them partly on 2 Co at 5.2 Å, 0.40 eV higher, and with a net moment of 15.0 μB in the cell against the lowest's 17.0. No start put a lone hole on a single anion. Other placements may be lower.", "A learned potential (PET-OMat) gave DFT its first guess, and found no other low minimum by pushing the atoms around this vacancy. Two further starting structures for DFT had a new bond between two of the vacancy's anions. Those gave no clearly lower form. Also relaxed: the same site from a starting structure with bonded anions, 0.57 eV higher (its largest move is Ti's 0.29 Å).", "The remaining notes are on the crystal's structure and ground state.", "The magnetic order is undecided, since the lowest states are too close to rank with confidence."]}, "run_times": {"this_property": ["The learned potential PET-OMat, relaxations of a supercell with a vacancy (89 atoms, 1 defect position): 2.3 min on 16 vCPUs (AMD EPYC).", "r²SCAN+U relaxation in a fixed cell, 10 runs (8 k-points, spin-polarised): from 3.3 min (89 atoms, 8 steps) to 8.0 min (89 atoms, 17 steps) on 16 vCPUs (AMD EPYC), summing to 51 min.", "r²SCAN+U single point, 3 runs (spin-polarised): from 14 s (30 atoms, 24 k-points) to 2.6 min (89 atoms, 3×3×3 k-mesh) on 16 vCPUs (AMD EPYC), summing to 3.5 min.", "Together these used 15 vCPU-hours.", "Its runs, timed or not, include those on the perfect crystal, but not any shared ones behind its element's energy."]}}